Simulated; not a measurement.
{"formula": "CsCoScSe3", "space_group": "Cmcm", "property": "Bader charges", "method": {"name": "r²SCAN+rVV10, with Bader's analysis of the density", "program": "our DFT code", "known_error": "In our tests on over 100 crystals, our DFT code's and VASP's mean charges of an element differed by 0.01 e in the median, and by about 0.3 e at most, in perchlorates, where our DFT code's match a calculation with all the electrons."}, "notes": ["Sites are numbered by element in the order of the structure's list, and are given only where an element's atoms differ by 0.05 e or more.", "A Bader charge is not an oxidation state: in a salt it's usually smaller, and in an alloy it also counts how the atoms share the space.", "Our own script averages the atoms' charges, and gives any maximum of the density on a bond between two like atoms of a non-metal or metalloid to those atoms.", "The remaining notes are on the crystal's structure and ground state.", "r²SCAN's large moments can open a gap in a chalcogenide or pnictide of Fe, Co or Ni that is really a metal, as FeSe is, though a real gap may also be over twice as wide.", "r²SCAN+rVV10 can choose the wrong magnetic order, or give one to a crystal that really has none."], "values": {"mean_charges_e": {"Cs": 0.8, "Co": 0.69, "Sc": 1.8, "Se": -1.1}, "charges_of_unlike_sites_e": {"Se1": -1.05, "Se2": -1.12}, "mean_basin_volumes_Å3": {"Cs": 36.1, "Co": 13.4, "Sc": 10.7, "Se": 33.9}}, "structure": {"cell": {"a": 3.94, "b": 15.848, "c": 10.371}, "sites": [["Cs", "4c", 0, 0.2578, 0.25], ["Co", "4c", 0, 0.5351, 0.25], ["Sc", "4a", 0, 0, 0], ["Se", "4c", 0, 0.9464, 0.25], ["Se", "8f", 0, 0.3866, 0.5539]], "relaxed_in": "r²SCAN+rVV10", "starting_structure": "a calculated one, made by putting other elements into a structure from the Materials Project or the Crystallography Open Database and relaxing it with the learned potential PET-OMat"}, "ground_state": {"method": "r²SCAN+rVV10", "program": "our DFT code", "energy_above_hull_meV_per_atom": 0, "magnetic_order": "antiferromagnetic"}, "run_times": {"this_property": ["Our DFT code, r²SCAN+rVV10 single point with Bader charges (24 atoms, 60 k-points, spin-polarised): 72 s on 16 vCPUs (AMD EPYC)."]}}